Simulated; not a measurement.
{"formula": "Cu2Sb", "space_group": "P4/nmm", "property": "Seebeck coefficient against doping and temperature", "of": {"carriers": "holes"}, "method": {"name": "Boltzmann equation at a constant relaxation time, on HSE06's bands with spin–orbit coupling, as our own script fitted them to its levels and r²SCAN's", "program": "The DFT code and BoltzTraP2 26.3.1", "known_error": "In our tests on five undoped semimetals at 300 K, it had the wrong sign in two, and missed the measured coefficients by 8 to 79 μV/K, while it gave another, Fe₂VAl, a false gap of about 1 eV. In later tests with the DFT code on ScAs and WSi₂, whose bands overlap by over 1 eV, it had the right signs, and missed their small coefficients by up to 7 μV/K. Our only test on a doped crystal whose bands overlap by over 0.1 eV in r²SCAN was Cu₃SbSe₄, which is really a semiconductor, and there it missed measured coefficients by up to 370 μV/K."}, "notes": ["Each mass is that of one parabolic band with as many holes and the same conductivity or Seebeck coefficient. Those are of the holes alone, and count the undoped crystal's own among them.", "The values without an axis are for grains of all orientations side by side.", "While one sign of carrier conducts, the coefficient depends on how the relaxation time changes with energy, and not on its length. The second set of values has scattering in proportion to the density of states, which in doped crystals missed measurements by more, nearly always falling short, and sometimes had the wrong sign. Among undoped semimetals it had the measured sign in CoSi, NbP, NbAs, TaAs and ScAs, but on r²SCAN's bands not in Fe₂VAl.", "Doping only moves the Fermi level in the static crystal's bands, which is crude at 10²¹ per cm³. Phonon drag and polarons are left out, and whether the crystal can be so doped or so heated isn't calculated."], "caution": "Some of these results are doubtful; see the notes after them.", "structure": {"origin_choice": 2, "cell": {"a": 3.999, "c": 6.057}, "sites": [["Cu", "2a", 0.75, 0.25, 0], ["Cu", "2c", 0.25, 0.25, 0.2654], ["Sb", "2c", 0.25, 0.25, 0.7016]], "relaxed_in": "r²SCAN", "starting_structure": "a measured one from the Crystallography Open Database"}, "values": {"seebeck_coefficient_microvolt_per_K": null}, "ground_state": {"method": "r²SCAN", "program": "dft", "energy_above_hull_meV_per_atom": 31, "magnetic_order": "none"}, "notes_on_the_results": {"notes": ["The fit to HSE06's levels misses by more than our check allows. So the figures are only a guide, and aren't counted as this crystal's values.", "The bands are r²SCAN's, corrected by a fit to HSE06's own levels at 66 k-points. Near the edges the fit misses a point that is left out of it by about 68 meV, on average.", "The bands have an overlap of 4.62 eV, against an overlap of 3.85 eV in r²SCAN with spin–orbit coupling. A narrow gap or an overlap can change much with the method, and these results with it.", "Within 0.3 eV of their top, the valence bands have maxima at R (2 valleys). Near the conduction band's bottom the fit misses one of HSE06's own levels by 37 meV. Valleys with a barrier of under 15 meV between them count as one.", "BoltzTraP2 interpolated the bands from 792 k-points that symmetry leaves distinct, and misses further points in and around the overlap by about 9 meV.", "If the real crystal has a gap, even HSE06 may leave it too narrow or closed, since the structure was relaxed without one, which can move the bonds that set it.", "The undoped crystal's own electrons and holes change the coefficient by 10 μV/K or more up to 10²¹ per cm³ at 300 K, up to 10²¹ at 600 K and up to 10²¹ at 900 K, and the second set's often at heavier doping and lower temperature too. Those values hang on the overlap, and on giving electrons and holes the same relaxation time.", "The undoped values hang on the overlap, and the coefficient above all on the assumption that electrons and holes have the same relaxation time.", "The highest power factor is sought among the dopings of 10¹⁷ to 10²¹ per cm³ that give the coefficient the carriers' own sign, and leave the Fermi level within 0.5 eV of the overlap. At 300, 600 and 900 K it is still rising at one of those limits. At 300, 600 and 900 K its coefficient is under 100 μV/K in size, so the carriers' own conduction of heat would leave a poor thermoelectric."]}, "run_times": {"this_property": ["r²SCAN+SOC single point with band energies, 11 runs (6 atoms, 512 k-points): from 11 s (bands at 124 k-points) to 22 s (bands at 125 k-points) on 16 vCPUs (AMD EPYC), summing to 3.0 min.", "Gaussian-process model of a hybrid's correction to the bands, 5 runs: 1 to 2 s each on 4 vCPUs (AMD EPYC), summing to 8 s.", "HSE06+SOC single point with band energies, 4 runs (6 atoms, 75 k-points, light settings): from 5.1 min (bands at 12 k-points) to 8.0 min (bands at 18 k-points) on 16 vCPUs (AMD EPYC), summing to 25 min.", "BoltzTraP2, band interpolation and Boltzmann transport (6 atoms, 25 bands, 792 irreducible k-points): 46 s on 4 vCPUs (AMD EPYC).", "BoltzTraP2, band interpolation and search for valleys (6 atoms, 25 bands, 792 irreducible k-points): 29 s on 4 vCPUs (AMD EPYC).", "Together these used 7.6 vCPU-hours."]}}